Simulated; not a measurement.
{"formula": "Cu2ZnO3", "space_group": "Pmmn", "property": "electronic permittivity and Born charges", "method": {"name": "HSE06 perturbation theory, with the ions held, on the structure from r²SCAN, in its magnetic order and averaged over that order's domains", "program": "dft", "known_error": "In our tests of HSE06 on 15 magnetic insulators, beside four in which it gave no value or didn't finish, the electronic permittivity was typically 6% from the measured one, and no crystal's mean error was much over 10%, except in two compounds of Eu, whose values were 20 and 51% too high."}, "notes": ["The indices and the reflectance, at normal incidence, hold well below the gap and above the vibrations, and the polarisability is by Clausius and Mossotti's relation. A single permittivity is a mean over directions, and the single index and the reflectance follow from the mean electronic permittivity. The principal indices are listed lowest first, and the birefringence is their spread.", "Tensors have x along a and y in the plane of a and b, and a Born tensor is that of the atom at its site's listed position, with a row for each direction of the field. An element's sites are numbered in the structure's order.", "The structure's stability wasn't tested in HSE06.", "The remaining notes are on the crystal's structure and ground state.", "r²SCAN can choose the wrong magnetic order, or give one to a crystal that really has none."], "caution": "Some of these results are doubtful; see the notes after them.", "values": {"electronic_permittivity": 5.04, "refractive_index": 2.24, "principal_refractive_indices": [2.062, 2.216, 2.438], "birefringence": 0.375, "reflectance_below_the_gap": 0.147, "electronic_polarisability_Å3_per_formula_unit": 8.41, "electronic_permittivity_tensor": [[5.94, 0, 0], [0, 4.91, 0], [0, 0, 4.25]], "born_charges_e": [{"site": "Cu", "mean": 1.98, "tensor": [[2.43, 0, 0], [0, 2.03, 0.49], [0, 0.27, 1.48]]}, {"site": "Zn", "mean": 2.4, "tensor": [[2.33, 0, 0], [0, 2.39, 0], [0, 0, 2.47]]}, {"site": "O1", "mean": -2.08, "tensor": [[-2.01, 0, 0], [0, -2.27, 0], [0, 0, -1.96]]}, {"site": "O2", "mean": -2.14, "tensor": [[-2.59, 0, 0], [0, -2.09, 0.15], [0, -0.07, -1.73]]}]}, "structure": {"origin_choice": 2, "cell": {"a": 3.912, "b": 9.52, "c": 3.298}, "sites": [["Cu", "4e", 0.25, 0.5858, 0.1786], ["Zn", "2a", 0.25, 0.25, 0.3239], ["O", "2b", 0.25, 0.75, 0.5166], ["O", "4e", 0.25, 0.0916, 0.8876]], "relaxed_in": "r²SCAN", "starting_structure": "a calculated one from the Open Quantum Materials Database"}, "ground_state": {"method": "r²SCAN", "program": "dft", "energy_above_hull_meV_per_atom": 65, "magnetic_order": "antiferromagnetic"}, "notes_on_the_results": {"notes": ["Where the gap without exact exchange is narrow or closed, as it is here, HSE06's electronic permittivity can be far off.", "The remaining notes are on the crystal's structure and ground state.", "Without a U, the gap in r²SCAN of a compound with moments on an open d shell can be several times too narrow."]}, "run_times": {"this_property": ["HSE06 single point (24 atoms, 40 k-points, spin-polarised): 46 s on 16 vCPUs (AMD EPYC).", "HSE06 DFPT permittivity and Born charges with their ground state (24 atoms, 40 k-points, further k-points of its own for the field's response, spin-polarised): 7.8 min on 32 vCPUs (AMD EPYC).", "Together these used 4.3 vCPU-hours."]}}